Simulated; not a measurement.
{"formula": "C18H30N4O8S2", "space_group": "P-1", "property": "band gap", "method": {"name": "HSE06, without phonons or spin–orbit coupling, but for the values that name the coupling", "program": "dft", "known_error": "In our tests on crystals of molecules or rare-gas atoms, HSE06's gap was 2 to 4.6 eV narrower than our G₀W₀'s and 3.8 narrower than one measured band gap, though 0.3 above one edge of absorption."}, "notes": ["Coordinates of k are in the reciprocal axes of the conventional cell."], "values": {"band_gap_eV": 4.24, "gap_type": "indirect", "valence_top_at": "zone-boundary point k = (0, 0.5, 0)", "conduction_bottom_at": "zone-boundary point k = (0.5, 0, −0.5)", "least_direct_gap_eV": 4.33, "least_direct_gap_at": "zone-boundary point k = (0.5, −0.5, 0)", "band_gap_with_spin_orbit_eV": 4.25}, "structure": {"cell": {"a": 5.159, "b": 9.031, "c": 12.44, "alpha": 101.04, "beta": 91.8, "gamma": 103.68}, "sites": [["C", "2i", 0.038, 0.477, 0.4417], ["C", "2i", 0.0552, 0.0584, 0.757], ["C", "2i", 0.0755, 0.4354, 0.6348], ["C", "2i", 0.1089, 0.6777, 0.9136], ["C", "2i", 0.1452, 0.3904, 0.0503], ["C", "2i", 0.1739, 0.6118, 0.8144], ["C", "2i", 0.2371, 0.5878, 0.2221], ["C", "2i", 0.2827, 0.8215, 0.9835], ["C", "2i", 0.3526, 0.0556, 0.4007], ["H", "2i", 0.0055, 0.6894, 0.392], ["H", "2i", 0.05, 0.2795, 0.3479], ["H", "2i", 0.0507, 0.1771, 0.7527], ["H", "2i", 0.1409, 0.0591, 0.8382], ["H", "2i", 0.1698, 0.0108, 0.6929], ["H", "2i", 0.1814, 0.9166, 0.9929], ["H", "2i", 0.198, 0.092, 0.4496], ["H", "2i", 0.258, 0.5093, 0.4425], ["H", "2i", 0.2933, 0.462, 0.6352], ["H", "2i", 0.3606, 0.9367, 0.4032], ["H", "2i", 0.3618, 0.6579, 0.7818], ["H", "2i", 0.3291, 0.8055, 0.0661], ["H", "2i", 0.4701, 0.8572, 0.9467], ["H", "2i", 0.4791, 0.5747, 0.0941], ["H", "2i", 0.4532, 0.8628, 0.5735], ["O", "2i", 0.0621, 0.6854, 0.5939], ["O", "2i", 0.2283, 0.3393, 0.9618], ["O", "2i", 0.2554, 0.2248, 0.2591], ["O", "2i", 0.389, 0.702, 0.2814], ["N", "2i", -0.0096, 0.5163, 0.2526], ["N", "2i", 0.2984, 0.5217, 0.1206], ["S", "2i", 0.2802, 0.0608, 0.26]], "relaxed_in": "r²SCAN+rVV10", "starting_structure": "a measured one from the Crystallography Open Database"}, "ground_state": {"method": "r²SCAN+rVV10", "program": "dft", "energy_above_hull_meV_per_atom": 170, "band_gap_eV": 3.36, "magnetic_order": "none"}, "notes_on_the_results": {"notes": ["The gap with spin–orbit coupling is HSE06's, plus the 0.01 eV that the coupling adds to the gap in r²SCAN on this structure."]}, "run_times": {"this_property": ["HSE06 single point with band energies (62 atoms, 12 k-points, bands at 4 k-points): 26 s on 16 vCPUs (Intel Xeon).", "r²SCAN single point, 2 runs (62 atoms): 6 s (20 k-points) and 26 s (84 k-points) on 16 vCPUs (Intel Xeon).", "r²SCAN single point with band energies, 2 runs (62 atoms, 20 k-points): 17 s (bands at 52 k-points) and 18 s (bands at 81 k-points) on 16 vCPUs.", "r²SCAN+SOC single point with band energies (62 atoms, 20 k-points, with a search for the band edges over many further k-points): 40 s on 16 vCPUs (Intel Xeon).", "Together these used 35 vCPU-minutes.", "Of these, the runs added for a study of the band edges with spin–orbit coupling (methods run: r²SCAN, r²SCAN+SOC) used 29 vCPU-minutes.", "A calculation may also rest on runs that weren't added for it."]}}